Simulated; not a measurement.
{"formula": "Tb4Co3Ga16", "space_group": "P4/mmm", "property": "relaxed structure and formation energy", "method": {"name": "r²SCAN", "program": "our DFT code", "known_error": "On compounds of trivalent lanthanides with 4f in the core in our tests, it missed measured volumes by 1.5% and five formation enthalpies by 0.1 eV per atom on average. Its competing phases and elements may have used any of our builds. Put on one zero, their energies agreed within 0.13 meV per atom in nine of ten, but about one magnetic run in fifty ended in another state."}, "notes": ["A learned potential took the relaxation's first steps, and DFT finished it. No distortion of lower symmetry was looked for, except any that an order of spins or orbitals brings, so the crystal may be unstable against one.", "The hull is built from a list of measured and predicted phases of these elements, in the same method. Most of those were relaxed by a learned potential and then loosely by DFT, which in a few left the potential's cell as it was.", "The states at the Fermi level are averaged over about 0.1 eV.", "A label such as Co1 counts that element's sites, in the structure's order.", "The formation energy is relative to hcp Tb (taken without spin, though weak 5d moments would lower that metal by about 20 meV per atom in r²SCAN with 4f frozen), ferromagnetic fcc Co (lower in r²SCAN than its usual form) and α-Ga.", "Our list of phases has no other structure of this formula, so none was compared.", "Tb is calculated as trivalent, with its 4f electrons held in the core, so their moment and levels are left out. Its PAW file is pslibrary's, regenerated with an added f projector that was set by agreement with VASP.", "Holding 4f in the core leaves false steps in formation energy from one lanthanide to the next. The energy above the hull mostly cancels these steps. r²SCAN puts the magnetic metals Cr, Fe and Co too low in energy beside many of their compounds, so one that has been made can seem unstable, most of all where that element is among its competing phases. In our tests, the formation energies of CoSb, Co₂P, Zr₂Co, HfCo₂, FeGe, FeSi and Cr₃Si lay about 0.1 to 0.2 eV per atom above measured ones, but those of Pt's alloys with Cr or Fe (CrPt₃, FePt, FePt₃ and Fe₃Pt) lay about as far below. A frozen 4f shell overstates the lanthanides' contraction."], "values": {"formation_energy_eV_per_atom": -0.528, "energy_above_hull_meV_per_atom": 0, "band_gap_eV": 0.0, "states_at_fermi_level_per_eV_per_atom": 0.16, "unenhanced_sommerfeld_coefficient_mJ_per_K2_per_mol_of_atoms": 0.39, "density_g_per_cm3": 8.13, "volume_Å3_per_atom": 17.12, "magnetic_order_without_4f_moments": "none", "dimensions_of_bonding": 3, "is_polar": false, "nearest_neighbours_Å": {"Co–Ga": 2.37, "Ga–Ga": 2.52, "Tb–Ga": 2.97}, "neighbours": {"Tb": "12 Ga at 2.97 to 3.03 Å", "Co1": "6 Ga (4 at 2.37 and 2 at 2.41 Å) [octahedron]", "Co2": "8 Ga at 2.46 Å [cube]", "Ga1 and Ga3": "1 Co at 2.37 to 2.41 Å, 4 Ga at 2.62 to 2.82 Å and 4 Tb at 3.00 to 3.03 Å", "Ga2": "8 Ga (4 at 2.82 and 4 at 3.00 Å) and 4 Tb at 2.99 Å [cuboctahedron]", "Ga4": "2 Co at 2.46 Å, 7 Ga at 2.52 to 3.00 Å and 2 Tb at 2.97 Å"}, "shortest_distances_of_other_pairs_Å": {"Tb–Co": 3.36}, "lowest_mixture_of_other_formulas": [{"formula": "TbCoGa5", "space_group": "P4/mmm", "share_of_atoms": 0.685, "formation_energy_eV_per_atom": -0.463, "structure_is_from": "the Materials Project"}, {"formula": "TbGa2", "space_group": "P6/mmm", "share_of_atoms": 0.163, "formation_energy_eV_per_atom": -0.785, "structure_is_from": "the Materials Project"}, {"formula": "Tb2Co3Ga9", "space_group": "Cmcm", "share_of_atoms": 0.152, "formation_energy_eV_per_atom": -0.466, "structure_is_from": "the Materials Project"}], "energy_above_that_mixture_meV_per_atom": -12}, "structure": {"cell": {"a": 5.978, "c": 11.017}, "sites": [["Tb", "4i", 0, 0.5, 0.1954], ["Co", "1a", 0, 0, 0], ["Co", "2e", 0, 0.5, 0.5], ["Ga", "2g", 0, 0, 0.2191], ["Ga", "2h", 0.5, 0.5, 0.1931], ["Ga", "4j", 0.2809, 0.2809, 0], ["Ga", "8r", 0.2492, 0.2492, 0.3854]], "relaxed_in": "r²SCAN", "before_relaxation": {"source": "a calculated one from the Materials Project", "space_group": "P4/mmm", "cell": {"a": 5.975, "c": 11.008}, "sites": [["Tb", "4i", 0, 0.5, 0.1954], ["Co", "1a", 0, 0, 0], ["Co", "2e", 0, 0.5, 0.5], ["Ga", "2g", 0, 0, 0.219], ["Ga", "2h", 0.5, 0.5, 0.1943], ["Ga", "4j", 0.2813, 0.2813, 0], ["Ga", "8r", 0.2495, 0.2495, 0.3854]]}}, "notes_on_the_results": {"notes": ["The relaxed crystal is itself among the listed phases, one from the Materials Project, and the Materials Project or the COD lists a sample in its space group.", "No lower state came from starting with parallel or opposed spins."]}, "run_times": {"relaxation_and_ground_state": ["The learned potential PET-OMat, first guess at the structure, which DFT may not use (23 atoms): 12 s on 4 vCPUs (AMD EPYC).", "Our DFT code, r²SCAN single point, 3 runs (23 atoms): from 20 s (108 k-points, light settings) to 27 s (32 k-points, spin-polarised) on 4 vCPUs (AMD EPYC), summing to 71 s.", "Our DFT code, r²SCAN single point, 9 runs: from 13 s (23 atoms, 100 k-points, spin-polarised, light settings) to 77 s (46 atoms, 54 k-points, spin-polarised, light settings) on 16 vCPUs (AMD EPYC), summing to 4.9 min.", "Our DFT code, r²SCAN relaxation (23 atoms, 100 k-points, 5 steps): 11 s on 16 vCPUs (AMD EPYC).", "Our DFT code, r²SCAN single point with band energies (23 atoms, 128 k-points, bands at 65 k-points): 19 s on 16 vCPUs (AMD EPYC).", "Together these used 92 vCPU-minutes."]}}